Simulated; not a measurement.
{"formula": "K2CaI2Br2", "space_group": "Immm", "property": "refractive index and optical absorption", "method": {"name": "r²SCAN+rVV10 by independent particles, moved to HSE06's gap, without excitons, local fields, phonons or spin–orbit coupling", "program": "dft", "known_error": "In our tests on 54 crystals with direct gaps over 1.2 eV, it missed the refractive index measured below the gap by 3% on average, while Abbe numbers were about a quarter too high, and absorption near the edge was often only half the measured."}, "notes": ["If p, d or f levels of I form a band edge, spin–orbit coupling mixes them, which can brighten a weak or forbidden transition, though not one that parity forbids, and can shrink the spread between polarisations.", "The onsets rest on HSE06's gap, which is too narrow in such halides, and leave out excitons, which lower a real edge and so take back part of that error. In our tests on five, that gap lay from 1.5 eV under the measured edge of absorption to 0.3 above it.", "The remaining notes are on the crystal's structure and ground state.", "The gap of a halide in r²SCAN+rVV10 is typically 25 to 35% too narrow, by our tests.", "With spin–orbit coupling a gap in r²SCAN+rVV10 is usually too narrow, so it needn't be nearer the real one than the gap without."], "caution": "Some of these results are doubtful; see the notes after them.", "values": {"refractive_index_at_long_wavelengths": 1.79, "electronic_permittivity": 3.21, "refractive_index_at_589_nm": 1.83, "refractive_index_at_589_nm_by_polarisation": {"along a": 1.81, "along b": 1.82, "along c": 1.87}, "birefringence_at_long_wavelengths": 0.05, "birefringence_at_589_nm": 0.058, "abbe_number": 28, "onset_of_direct_absorption_at_1_per_μm_eV": 4.73, "onset_above_band_gap_eV": 0.64, "onset_of_direct_absorption_at_10_per_μm_eV": 5.61, "direct_absorption_at_589_nm_per_μm": 0, "efficiency_of_an_ideal_solar_cell_0.5_μm_thick_by_direct_absorption_percent": 0.0}, "structure": {"cell": {"a": 4.317, "b": 7.441, "c": 15.808}, "sites": [["K", "4i", 0, 0, 0.3587], ["Ca", "2b", 0, 0.5, 0.5], ["I", "4j", 0.5, 0, 0.1922], ["Br", "4g", 0, 0.2643, 0]], "relaxed_in": "r²SCAN+rVV10", "starting_structure": "a calculated one from the Alexandria database"}, "ground_state": {"method": "r²SCAN+rVV10", "program": "dft", "energy_above_hull_meV_per_atom": 50, "magnetic_order": "none"}, "notes_on_the_results": {"notes": ["Every transition is moved up by 0.53 eV, which makes the least direct gap 4.09 eV, as in HSE06. That is also its band gap.", "The transition across r²SCAN+rVV10's least direct gap, at Γ, is weak: its Kane energy 2|p|²/m is 0.47 eV, as a mean over polarisations (1.4 along a, 0.00 along b and 0.00 along c). The first transition at that point whose mean Kane energy is 1 eV or more lies 0.63 eV higher.", "Direct absorption that is under 1 per μm, but can still matter in a thick piece, begins at the least direct gap of 4.09 eV.", "Some polarisation reaches 1 per μm at 4.17 eV, but from 4.44 to 4.69 eV none does, and only at 5.13 eV do they all. By axis, it is first reached at 4.17 eV along a, 4.70 eV along b and 5.13 eV along c. In between, the strongest absorption falls back to 0.65 per μm, at 4.68 eV.", "Up to 11 eV, the mean ε₂, smoothed by 0.1 eV, has a peak of 5.9 at 7.8 eV.", "Spin–orbit coupling, which is left out, narrows the least direct gap by 0.17 eV, and may move the onsets by as much.", "A weaker band lies below the main absorption, and the onset at 1 per μm may be either's."]}, "run_times": {"this_property": ["HSE06 single point with band energies (7 atoms, 36 k-points, bands at 1 k-point): 15 s on 16 vCPUs (Intel Xeon).", "r²SCAN+rVV10 single point with independent-particle optics (7 atoms, 64 k-points, 32-point k-mesh for the optics, 87 bands, k·p interpolation between the k-points): 80 s on 4 vCPUs (Intel Xeon).", "r²SCAN+rVV10 single point with independent-particle optics (7 atoms, 64 k-points, 1 k-point for the optics, 26 empty bands): 41 s on 4 vCPUs (Intel Xeon).", "Together these used 12 vCPU-minutes."]}}